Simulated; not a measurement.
{"formula": "ZnTe", "space_group": "F-43m", "property": "the thermal expansion, the Grüneisen parameter, and the volume and bulk modulus when warm", "method": {"name": "quasi-harmonic phonons, starting from the crystal as relaxed in r²SCAN+rVV10", "program": "The DFT code; the learned potential PET-OMAD; the learned potential PET-MAD; the learned potential PET-OMat", "settings": {"functional": "PBEsol", "axes": false}, "run_in": "PBEsol", "by_quantity": ["bulk modulus: PBEsol, Reuss's bound at 300 K, on the crystal relaxed again in that", "Grüneisen parameter, linear thermal expansion: PBEsol, quasi-harmonic to first order, at 300 K, on the crystal relaxed again in that", "heat capacity: PBEsol, quasi-harmonic to first order, at constant pressure, with the electrons' part, if any, at 300 K, on the crystal relaxed again in that", "mean linear thermal expansion: PBEsol, quasi-harmonic to first order, on the crystal relaxed again in that"], "in_general": "Phonons at a few wavevectors are calculated with the crystal pulled and pushed, after relaxing it in the chosen functional. Grüneisen's relation gives the expansion, at the volume of 0 K. Further anharmonicity and magnetic disorder are left out. For 50 simple crystals at 300 K, PBEsol and r²SCAN were typically 5–10% off measurement, and one time in ten a quarter off (Adachi, 2009; Corruccini and Gniewek, 1961; others). The DFT code gives the forces and stresses. Our own scripts take the compliance and the phonons by finite differences, and sum over the modes. Learned potentials, on structures that they relaxed, usually guide the choice of wavevectors and swelling.", "caveats": ["Learned potentials only chose its wavevectors and screened its stability.", "This first-order formula was chosen here over the full quasi-harmonic one because it matched measured expansions better, and this crystal may have been among those compared."]}, "caution": "Some of these results are doubtful; see the notes after them.", "values": {"mean_linear_thermal_expansion_at_300_K_by_PBEsol_in_10⁻⁶/K": 8.3, "mean_linear_thermal_expansion_from_300_to_1000_K_by_PBEsol_in_10⁻⁶/K": 8.7, "mean_Grüneisen_parameter_at_300_K_by_PBEsol": 0.87, "thermal_pressure_coefficient_at_300_K_by_PBEsol_in_MPa/K": 1.24, "Reuss_bulk_modulus_at_300_K_by_PBEsol_in_GPa": "48.7 (and 50.4 at 0 K without vibrations)", "heat_capacity_at_constant_pressure_at_300_K_by_PBEsol_in_J/(K·mol_of_atoms)": 24.2, "volume_at_300_K_with_vibrations_by_PBEsol_in_Å³_per_atom": "28.16 (and 27.92 without them)", "mean_linear_thermal_expansion_at_300_K_in_the_full_quasi-harmonic_approximation_by_PBEsol_in_10⁻⁶/K": 8.7, "share_of_the_positive_part_of_the_expansion_at_300_K_that_modes_with_a_negative_Grüneisen_parameter_cancel_by_PBEsol_in_%": 20}, "structure": {"cell": {"a": 6.082}, "sites": [["Zn", "4a", 0, 0, 0], ["Te", "4c", 0.25, 0.25, 0.25]], "relaxed_in": "r²SCAN+rVV10", "starting_structure": "a measured one from the Crystallography Open Database"}, "notes_on_the_results": {"notes": ["Thermal expansion, quasi-harmonic to first order, in the DFT code with PBEsol, after relaxing the crystal again in that method, to 27.92 Å³ per atom. The phonons are frozen waves at 6 special wavevectors, in supercells of up to 12 atoms, with the crystal pulled and pushed by up to 0.8%. As a check, a set that samples the zone more coarsely (5 special wavevectors, in supercells of up to 8 atoms) gives a mean coefficient of 8.5 × 10⁻⁶/K and a mean Grüneisen parameter of 0.89. Both sets were chosen by the learned potentials PET-OMAD and PET-MAD, which give 8.7 and 8.6 × 10⁻⁶/K for the mean coefficient, on structures that the potentials relaxed and DFT didn't.", "At 300 K the mean linear coefficient is 8.3 × 10⁻⁶/K. The mean coefficient is 5.0 at 100 K, 7.7 at 200 K, 8.6 at 400 K, 8.7 at 500 K, 8.8 at 700 K, 8.8 at 1000 K and 8.8 at 1300 K, and averages 8.7 from 300 to 1000 K. The modes and the stiffness are kept as at 0 K, so a real crystal's coefficient usually rises further when hot.", "At 300 K the coefficient is the mean Grüneisen parameter, 0.87, times the heat capacity, 1.43 J/(K cm³), over three times the bulk modulus, 49.7 GPa by Reuss's bound, all at the volume that zero-point motion gives at 0 K. The first two multiply to the thermal pressure coefficient, by which the pressure rises at fixed volume: 1.24 MPa/K. The full quasi-harmonic approximation, which lets the crystal soften as it swells and here, as a simplification, takes each frequency as a straight line in the strain, gives 8.7 × 10⁻⁶/K, and in insulators tends to overshoot.", "The lowest third of the modes, at 54 cm⁻¹ on average and with 58% of their kinetic energy on Te, have a Grüneisen parameter of −0.56, and add −1.8 × 10⁻⁶/K to the mean coefficient. For the middle third (144 cm⁻¹, 53% on Te) those are 1.44 and 4.6, and for the highest (182 cm⁻¹, 62% on Zn) 1.80 and 5.6. In the coarser set of wavevectors the parameters differ from these by up to 0.05, and the frequencies by up to 4%. Modes with a negative Grüneisen parameter cancel 20% of what the rest adds. In the coarser set that share is 19%.", "Zero-point motion changes the static crystal's volume by +0.37%, and warming to 300 K by a further +0.48%, which makes 28.16 Å³ per atom. That takes the bulk modulus from the static crystal's 50.4 GPa to 48.7. The heat capacity at 300 K is 24.1 J/(K·mol of atoms) at constant volume, and 24.2 at constant pressure.", "The calculated modes' frequencies follow, in cm⁻¹ at the volume of 0 K, with each one's Grüneisen parameter under an even pressure in brackets. At q = (1/6, 1/6, 1/6), which stands for 7.4% of the zone: 2 × 26 (−0.39), 62 (1.23), 2 × 179 (1.78), 199 (1.28). At L, which stands for 3.7% of the zone: 2 × 41 (−1.67), 135 (0.79), 177 (1.67), 2 × 179 (1.94). At q = (1/2, 1/6, 1/6), which stands for 22.2% of the zone: 46 (−0.81), 53 (−0.06), 97 (1.20), 176 (1.96), 177 (1.95), 192 (1.31). At q = (1/2, 1/2, 1/6), which stands for 22.2% of the zone: 47 (−0.98), 63 (−0.10), 117 (1.03), 173 (1.80), 177 (1.97), 186 (1.68). At q = (5/6, 1/6, 1/6), which stands for 22.2% of the zone: 53 (−1.44), 66 (−0.54), 129 (1.40), 175 (1.62), 176 (2.12), 182 (1.75). At q = (5/6, 1/2, 1/6), which stands for 22.2% of the zone: 60 (−0.57), 73 (−0.21), 125 (1.28), 166 (1.53), 177 (2.09), 184 (1.93). Here q is in the reciprocal axes of the conventional cell.", "In DFT the crystal is stable at the wavevectors that were calculated, near the volume that zero-point motion gives it, and hasn't been tested elsewhere. It is stable throughout the zone in the learned potentials PET-OMAD, PET-MAD and PET-OMat, on structures that the potentials relaxed and DFT didn't. Left out are defects, melting and other changes of phase, and any anharmonicity beyond the modes' shift with strain."]}, "run_times": {"this_calculation": ["PBEsol single point, 66 runs: from 1 s (2 atoms, 6×6×6 k-mesh) to 80 s (12 atoms, 84 k-points) on 4 vCPUs (Intel Xeon), summing to 33 min.", "PBEsol relaxation (2 atoms, 6×6×6 k-mesh, 4 steps): 9 s on 4 vCPUs (Intel Xeon).", "The learned potential PET-OMAD, relaxation, and quasi-harmonic phonons in supercells (2-atom unit cell): 20 s on 4 vCPUs (AMD EPYC).", "The learned potential PET-MAD, relaxation, and quasi-harmonic phonons in supercells (2-atom unit cell): 28 s on 4 vCPUs (AMD EPYC).", "The learned potential PET-OMat, relaxation, and quasi-harmonic phonons in supercells (2-atom unit cell): 21 s on 4 vCPUs (AMD EPYC).", "Together these used 2.3 vCPU-hours."]}}